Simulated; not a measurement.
{"formula": "CrPSe3", "space_group": "P-1", "property": "relaxed structure and formation energy", "method": {"name": "r²SCAN+rVV10", "program": "dft", "known_error": "On layered crystals in our tests, it missed measured formation enthalpies by 0.08 eV per atom and volumes by 1.9% on average. Its competing phases and elements may have used any of our builds. Put on one zero, their energies agreed within 0.13 meV per atom in nine of ten, but about one magnetic run in fifty ended in another state."}, "notes": ["A learned potential took the relaxation's first steps, and DFT finished it. No distortion of lower symmetry was looked for, except any that an order of spins or orbitals brings, so the crystal may be unstable against one.", "The hull is built from a list of measured and predicted phases of these elements, in the same method. Most of those were relaxed by a learned potential and then loosely by DFT, which in a few left the potential's cell as it was.", "In our tests the cohesive energies of 22 transition metals missed by 0.4 eV per atom on average, and a compound carries its elements' errors in proportion.", "A label such as Cr1 counts that element's sites, in the structure's order.", "Without a U, the gap in r²SCAN+rVV10 of a compound with moments on an open d shell can be several times too narrow.", "r²SCAN+rVV10 can choose the wrong magnetic order, or give one to a crystal that really has none."], "caution": "Some of these results are doubtful; see the notes after them.", "structure": {"cell": {"a": 6.213, "b": 7.341, "c": 9.872, "alpha": 80, "beta": 89.11, "gamma": 88.53}, "sites": [["Cr", "2i", 0.2427, 0.0675, 0.4084], ["Cr", "2i", 0.243, 0.4003, 0.0775], ["P", "2i", 0.2425, 0.9354, 0.8383], ["P", "2i", 0.2552, 0.6967, 0.7238], ["Se", "2i", 0.0724, 0.7132, 0.0333], ["Se", "2i", 0.0761, 0.1208, 0.6287], ["Se", "2i", 0.079, 0.3848, 0.3171], ["Se", "2i", 0.3791, 0.0629, 0.1615], ["Se", "2i", 0.4313, 0.4452, 0.8367], ["Se", "2i", 0.4319, 0.7617, 0.5208]], "relaxed_in": "r²SCAN+rVV10", "before_relaxation": {"source": "a calculated one from the Open Quantum Materials Database", "space_group": "R-3", "cell": {"a": 6.36, "c": 19.991}, "sites": [["Cr", "6c", 0, 0, 0.1665], ["P", "6c", 0, 0, 0.4437], ["Se", "18f", 0.0004, 0.3654, 0.4233]]}}, "values": {"formation_energy_eV_per_atom": -0.449, "energy_above_hull_meV_per_atom": 24, "cohesive_energy_eV_per_atom": 3.53, "band_gap_eV": 0.32, "gap_is_direct": false, "least_direct_gap_eV": 0.44, "density_g_per_cm3": 4.79, "volume_Å3_per_atom": 22.16, "magnetic_order": "ferromagnetic", "kind_of_order_is_decided_in_this_method": true, "net_moment_μB_per_formula_unit": 3.0, "dimensions_of_bonding": 2, "is_polar": false, "nearest_neighbours_Å": {"P–P": 2.24, "P–Se": 2.24, "Cr–Se": 2.48}, "neighbours": {"Cr1 and Cr2": "6 Se at 2.48 to 2.61 Å [CrSe₆ octahedron, angles 83 to 98°]", "P1": "1 P at 2.24 Å and 3 Se (1 at 2.35, 1 at 2.49 and 1 at 2.53 Å)", "P2": "3 Se (1 at 2.24 and 2 at 2.25 Å) and 1 P at 2.24 Å", "Se1, Se2 and Se4": "2 Cr at 2.48 to 2.60 Å and 1 P at 2.35 to 2.53 Å", "Se3, Se5 and Se6": "1 P at 2.24 to 2.25 Å and 2 Cr at 2.54 to 2.61 Å"}, "shortest_distances_of_other_pairs_Å": {"Cr–Cr": 3.57}, "lowest_mixture_of_other_formulas": [{"formula": "CrPSe4", "space_group": "C2/m", "share_of_atoms": 0.72, "formation_energy_eV_per_atom": -0.424, "structure_is_by_analogy": true}, {"formula": "Cr2Se3", "space_group": "R-3", "share_of_atoms": 0.2, "formation_energy_eV_per_atom": -0.834, "structure_is_from": "the Materials Project"}, {"formula": "P", "share_of_atoms": 0.08}], "energy_above_that_mixture_meV_per_atom": 24}, "notes_on_the_results": {"notes": ["The crystal's relaxation began in space group R-3 with 10 atoms in the primitive cell, and didn't keep that symmetry.", "Through its 6 Se, each Cr shares edges with 3 Cr, and corners with 6 P. Through its 3 Se, each P shares corners with 6 Cr.", "The strongest bonds, judged by their lengths, form layers, and the shortest contact between those is P–Se at 3.59 Å.", "The formation energy is relative to antiferromagnetic bcc Cr, black P (measured enthalpies usually start from red P or else from white P, which lies higher) and trigonal Se.", "Another structure of this formula, one built by analogy with a form of CrSbSe₃, in space group Pnma, lies 34 meV per atom above the crystal.", "The gap depends on the magnetic order: on the k-points of the final runs in r²SCAN+rVV10, an order with opposed spins at +18.6 meV per Cr has a gap about 0.5 eV wider than the given order's.", "The band gap is indirect, from Γ to a point near k = (−0.4, 0.39, 0.42). Both edges of the gap belong to the majority spin. The least direct gap within one spin lies at a point near k = (0.47, 0.16, 0.45). Here k is in the reciprocal axes of the conventional cell."]}, "run_times": {"relaxation_and_ground_state": ["The learned potential PET-OMat, first guess at the structure, which DFT may not use (10 atoms): 8 s on 4 vCPUs (AMD EPYC).", "r²SCAN+rVV10 single point, 2 runs (10 atoms): 14 s (50 k-points, spin-polarised) and 14 s (196 k-points, light settings) on 4 vCPUs (Intel Xeon).", "r²SCAN+rVV10 single point, 15 runs (spin-polarised): from 5 s (10 atoms, 200 k-points, light settings) to 2.3 min (40 atoms, 64 k-points, light settings) on 16 vCPUs (Intel Xeon), summing to 11 min.", "r²SCAN+rVV10 relaxation, 8 runs (spin-polarised): from 22 s (10 atoms, 196 k-points, 8 steps) to 10 min (40 atoms, 48 k-points, 16 steps) on 16 vCPUs (Intel Xeon), summing to 19 min.", "r²SCAN+rVV10 single point with band energies, 3 runs (20 atoms, 90 k-points, spin-polarised): from 79 s (bands at 45 k-points) to 2.2 min (bands at 181 k-points) on 16 vCPUs (Intel Xeon), summing to 5.3 min.", "Together these used 9.5 vCPU-hours."]}}